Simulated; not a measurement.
{"formula": "Ba2CaAl", "space_group": "Imm2", "property": "plasma frequency and Fermi velocity", "method": {"name": "r²SCAN", "program": "The DFT code and BoltzTraP2 26.3.1", "known_error": "In our tests on 28 metals, its plasma frequencies missed the measured ones by 13% in the median and were mostly too high, most of all in the magnets Fe and FeSn, at 1.7 and 2.6 times the measured."}, "notes": ["BoltzTraP2 interpolated the bands from 1455 irreducible k-points. The sums over the Fermi surface are at 300 K, without spin–orbit coupling. The plasma frequency is Drude's, unscreened. All electrons are taken to have one mean free path λ, which isn't calculated. Correlations that make electrons heavier are left out.", "These are the figures of the magnetic order that is given, and can change much with that order."], "caution": "The crystal's structure or ground state is in some doubt; see the notes after the results.", "structure": {"cell": {"a": 4.134, "b": 6.265, "c": 13.734}, "sites": [["Ba", "2a", 0, 0, 0], ["Ba", "2b", 0, 0.5, 0.1902], ["Ca", "2a", 0, 0, 0.3803], ["Al", "2b", 0, 0.5, 0.7063]], "relaxed_in": "r²SCAN", "starting_structure": "a calculated one from the Alexandria database"}, "values": {"plasma_frequency_eV": 2.04, "rms_fermi_velocity_1e5_m_per_s": 3.5, "resistivity_times_mean_free_path_1e-16_ohm_m2": 44.9, "lowest_plasma_frequency_eV": 1.32, "highest_plasma_frequency_eV": 2.84, "resistivity_times_mean_free_path_along_best_axis_1e-16_ohm_m2": 26.8, "resistivity_times_mean_free_path_along_worst_axis_1e-16_ohm_m2": 80.7, "spin_polarisation_of_current_percent": 0}, "ground_state": {"method": "r²SCAN", "program": "dft", "energy_above_hull_meV_per_atom": 76, "magnetic_order": "ferrimagnetic", "kind_of_order_is_decided_in_this_method": false}, "notes_on_the_results": {"notes": ["The plasma frequency is 2.84 eV along a, 1.62 along b and 1.32 along c, with a root mean square of 2.04.", "The resistivity times λ is 26.8 × 10⁻¹⁶ Ω m² along a, 58.3 along b and 80.7 along c, with a harmonic mean of 44.9.", "The mean plasma frequency is 1.44 eV for the spin of the positive moments and 1.44 eV for the spin of the negative moments, which add in squares. In these sums the two spins have 0.31 and 0.27 states per eV and atom, with root-mean-square velocities of 3.40 and 3.62 × 10⁵ m/s. With one relaxation time, the current's spin polarisation is 0%.", "The remaining notes are on the crystal's structure and ground state.", "The magnetic order is undecided, since the lowest states are too close to rank with confidence. DFT often gives a metal weak moments that the real one lacks, so this one's may not be real."]}, "run_times": {"this_property": ["r²SCAN single point with band energies, 7 runs (4 atoms, 1,568 k-points, spin-polarised): from 49 s (bands at 320 k-points) to 2.4 min (bands at 1,455 k-points) on 16 vCPUs (Intel Xeon), summing to 9.8 min.", "BoltzTraP2, band interpolation and Boltzmann transport, 4 runs (4 atoms, 8 bands): from 4 s (77 irreducible k-points) to 14 s (1,455 irreducible k-points) on 4 vCPUs (AMD EPYC), summing to 26 s.", "Together these used 2.7 vCPU-hours."]}}